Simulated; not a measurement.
{"series": "Al(CH3)2Cl* + TiCl4* → Al(CH3)2Cl2* + TiCl3*, on the clean faces of conductors", "what_changes": "the face", "about": "These values are gathered from the members' own records, and the series may have further members that aren't given here. A pair of members is compared in the methods that have both. The methods disagree on it if two put it in opposite orders, each by more than any stated margin, and it's otherwise too close to tell if one is within that margin. Signs are counted likewise. A percentage is null where the mean size is within the margin. Agreement between methods doesn't show that they're right.", "quantities": [{"quantity": "the reaction's energy, in eV", "methods_and_checks": ["Plane-wave PAW DFT. rev-vdW-DF2 made the structures and vibrations, from starts that learned potentials proposed, and r²SCAN+rVV10, optB88-vdW and RPBE are single points on those structures. optB88-vdW is close kin to rev-vdW-DF2, so their agreement shows little, and RPBE has no dispersion, so it binds large fragments too weakly. A star marks what is adsorbed. Each fragment is alone in its cell on a clean face, where a film that grows is crowded and rough. Energies are electronic, with no zero-point energy unless they say so. Against 9 binding energies of H, O and small molecules on Ru, Rh and Ir, derived from measurements, the mean absolute error was 0.33 eV (29% of the mean size) in rev-vdW-DF2, 0.49 (43%) in r²SCAN+rVV10, 0.33 (29%) in optB88-vdW and 0.29 (25%) in RPBE. In rev-vdW-DF2, all of them were too strong. RPBE's error is mostly that of NH₃ and two alkanes, which it binds too weakly or not at all. In rev-vdW-DF2, 7 differences between them of over 0.2 eV (0.61 on average) were 25% off, and 100% had the right sign. So rev-vdW-DF2 missed our pass mark (0.2 eV and 25%, with differences under 50% off and 85% right in sign). Trends between faces are barely tested. No measured case had a halogen, a precursor or a large ligand, or was on Mo or a compound. In all 26 whole reactions that were checked against tabulated enthalpies (of metal halides, carbonyls and RuO₄), all four methods put the way from the gaseous precursor to the film too far uphill, by a mean 1.6 to 1.9 eV a molecule (47% to 57% of the mean size). Their spread doesn't show this error, and how it's shared among the steps is unknown."], "members": [{"member": "Al₃Ti(110)", "note": "TiCl3* has a moment in r²SCAN+rVV10 that differs from rev-vdW-DF2's by over 2 μB, so that energy may include the slab's own magnetism.", "rev-vdW-DF2": 0.28, "r²SCAN+rVV10": 0.19, "optB88-vdW": 0.15, "RPBE": -0.14}, {"member": "γ-TiAl(110)", "note": "TiCl3* has a moment, but r²SCAN+rVV10 would make the whole slab a magnet. So that method ran without spin, and its energy includes rev-vdW-DF2's change with spin, of -0.01 eV. TiCl3* has a moment in RPBE that differs from rev-vdW-DF2's by over 2 μB, so that energy may include the slab's own magnetism.", "rev-vdW-DF2": 0.5, "r²SCAN+rVV10": 0.67, "optB88-vdW": 0.37, "RPBE": 0.11}], "agreement": {"margin": 0.05, "all methods but RPBE": {"on_each_member's_sign": {"agree": 2, "disagree": 0}, "on_each_pair's_order": {"agree": 1, "disagree": 0}}, "all methods": {"on_each_member's_sign": {"agree": 1, "disagree": 1}, "on_each_pair's_order": {"agree": 1, "disagree": 0}}, "r²SCAN+rVV10 against rev-vdW-DF2": {"on_each_member's_sign": {"agree": 2, "disagree": 0}, "on_each_pair's_order": {"agree": 1, "disagree": 0}, "mean_difference": 0.04, "mean_absolute_difference_as_percent_of_the_mean_size": 33.3, "mean_absolute_difference_in_changes_between_members_as_percent_of_their_mean_size": 118.2}, "optB88-vdW against rev-vdW-DF2": {"on_each_member's_sign": {"agree": 2, "disagree": 0}, "on_each_pair's_order": {"agree": 1, "disagree": 0}, "mean_difference": -0.13, "mean_absolute_difference_as_percent_of_the_mean_size": 33.3, "mean_absolute_difference_in_changes_between_members_as_percent_of_their_mean_size": 0.0}, "RPBE against rev-vdW-DF2": {"on_each_member's_sign": {"agree": 1, "disagree": 1}, "on_each_pair's_order": {"agree": 1, "disagree": 0}, "mean_difference": -0.405, "mean_absolute_difference_as_percent_of_the_mean_size": 103.8, "mean_absolute_difference_in_changes_between_members_as_percent_of_their_mean_size": 13.6}}}, {"quantity": "the barrier, as the rise from the reactants to the highest of them, the top and the products, in eV", "methods_and_checks": ["Plane-wave PAW DFT. rev-vdW-DF2 made the structures and vibrations, from starts that learned potentials proposed, and r²SCAN+rVV10, optB88-vdW and RPBE are single points on those structures. optB88-vdW is close kin to rev-vdW-DF2, so their agreement shows little, and RPBE has no dispersion, so it binds large fragments too weakly. A star marks what is adsorbed. Each fragment is alone in its cell on a clean face, where a film that grows is crowded and rough. Energies are electronic, with no zero-point energy unless they say so. Against 15 barriers of small molecules on Ru, Rh, Ir and NiAl, derived from measurements (three are those of functionals that match molecular beams, one of them RPBE), the mean absolute error was 0.41 eV (46% of the mean size) in rev-vdW-DF2, 0.50 (55%) in r²SCAN+rVV10, 0.35 (39%) in optB88-vdW and 0.16 (18%) in RPBE. On average rev-vdW-DF2 put the 7 from the gas 0.56 eV (77%) too low, the 5 splittings on the surface 0.29 eV (31%) too low and the 3 recombinations 0.28 eV (22%) too high. In rev-vdW-DF2, 29 differences between them of over 0.2 eV (0.87 on average) were 58% off, and 86% had the right sign. So rev-vdW-DF2 missed our pass mark (0.2 eV and 25%, with differences under 50% off and 85% right in sign). RPBE met it. Trends between faces are barely tested. No measured case had a halogen, a precursor or a large ligand, or was on Mo or a silicide. In all 26 whole reactions that were checked against tabulated enthalpies (of metal halides, carbonyls and RuO₄), all four methods put the way from the gaseous precursor to the film too far uphill, by a mean 1.6 to 1.9 eV a molecule (47% to 57% of the mean size). Their spread doesn't show this error, and how it's shared among the steps is unknown."], "members": [{"member": "Al₃Ti(110)", "note": "TiCl3* has a moment in r²SCAN+rVV10 that differs from rev-vdW-DF2's by over 2 μB, so that energy may include the slab's own magnetism. ", "r²SCAN+rVV10": 1.16, "optB88-vdW": 0.99, "RPBE": 1.28}, {"member": "γ-TiAl(110)", "note": "On the lowest proposed path DFT couldn't converge this step's saddle, so the barrier is only an estimate, which may be too high or too low. TiCl3* has a moment, but r²SCAN+rVV10 would make the whole slab a magnet. So that method ran without spin, and its energy includes rev-vdW-DF2's change with spin, of -0.01 eV. TiCl3* has a moment in RPBE that differs from rev-vdW-DF2's by over 2 μB, so that energy may include the slab's own magnetism. The top has a moment, but r²SCAN+rVV10 would make the whole slab a magnet. So that method ran without spin, and its energy includes rev-vdW-DF2's change with spin, of -0.00 eV. The top has a moment in RPBE that differs from rev-vdW-DF2's by over 2 μB, so that energy may include the slab's own magnetism. ", "rev-vdW-DF2": 0.98, "r²SCAN+rVV10": 1.14, "optB88-vdW": 0.85, "RPBE": 0.65}]}]}